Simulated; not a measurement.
{"formula": "Ag5OF5", "space_group": "C2/m", "property": "electric field gradients and quadrupole couplings", "method": {"name": "r²SCAN", "program": "dft", "known_error": "In our tests on 74 crystals, none a known magnet or with a U, 83 quadrupole couplings lay typically 10% from the measured ones, but small ones can be far off, and in four salts with nearly degenerate d orbitals Fe's Mössbauer splittings were mostly 1.6 to 3 times too large."}, "notes": ["The gradients are for atoms at rest. Vzz is the tensor's principal value of largest size. A coupling is the size of eQVzz/h, for the isotope's tabulated quadrupole moment Q (Stone, IAEA, INDC(NDS)-0833, 2021). A site's number counts its element's sites in the structure's order.", "The gradients are those of the magnetic state, whose order, uneven filling of the orbitals or slight distortion can give a site a gradient or an asymmetry that the structure's symmetry forbids. Where it makes a site's atoms differ, the largest is given. An NQR line leaves out the hyperfine field of that order, which would split it.", "The remaining notes are on the crystal's structure and ground state.", "Without a U, r²SCAN can turn an insulating oxide or halide with moments into a metal.", "r²SCAN can give a metal moments that are too large, or that the real one lacks, and can choose the wrong order."], "caution": "Some of these results are doubtful; see the notes after them.", "structure": {"cell": {"a": 10.681, "b": 4.904, "c": 6.642, "beta": 108.25}, "sites": [["Ag", "2a", 0, 0, 0], ["Ag", "4i", 0.3426, 0, 0.6828], ["Ag", "4i", 0.3533, 0, 0.1691], ["O", "2b", 0, 0.5, 0], ["F", "2d", 0, 0.5, 0.5], ["F", "4i", 0.1771, 0, 0.8549], ["F", "4i", 0.2018, 0, 0.3431]], "relaxed_in": "r²SCAN", "starting_structure": "a calculated one from the Alexandria database"}, "values": {"sites": {"Ag1": {"Vzz_1e21_V_per_m2": 3.31, "asymmetry": 0.8}, "Ag2": {"Vzz_1e21_V_per_m2": 4.6, "asymmetry": 0.58}, "Ag3": {"Vzz_1e21_V_per_m2": 6.39, "asymmetry": 0.44}, "O": {"Vzz_1e21_V_per_m2": -8.23, "asymmetry": 0.2, "Vzz_axis": "along b (towards a neighbouring Ag)", "isotope": "17O", "quadrupole_coupling_size_MHz": 5.09, "highest_NQR_line_MHz": 1.52}, "F1": {"Vzz_1e21_V_per_m2": -9.77, "asymmetry": 0.84}, "F2": {"Vzz_1e21_V_per_m2": 4.03, "asymmetry": 0.26}, "F3": {"Vzz_1e21_V_per_m2": 2.41, "asymmetry": 0.22}}}, "ground_state": {"method": "r²SCAN", "program": "dft", "energy_above_hull_meV_per_atom": 63, "magnetic_order": "antiferromagnetic", "kind_of_order_is_decided_in_this_method": false}, "notes_on_the_results": {"notes": ["By Löwdin's projections, O's p orbital along the axis of Vzz holds 1.79 electrons, and the two across it 1.58 each on average. These counts move charge from anions to cations, so they compare only between sites with like neighbours, and to about 0.03 electron. In our tests such counts followed large changes of a gradient, but not always those of about 10%.", "At Ag1, Ag2, Ag3, F1, F2 and F3, a coarser mesh of k-points may change the gradient by up to a quarter, or by 0.04 × 10²¹ V/m² where it is small.", "Where the asymmetry is near 1, Vzz's sign and axis say little.", "The remaining notes are on the crystal's structure and ground state.", "The magnetic order is undecided, since the lowest states are too close to rank with confidence."]}, "run_times": {"this_property": ["r²SCAN single point with electric field gradients, 2 runs (22 atoms, spin-polarised): 1.7 min (288 k-points) and 3.5 min (735 k-points) on 16 vCPUs (AMD EPYC).", "r²SCAN single point (22 atoms, 288 k-points, spin-polarised): 1.9 min on 16 vCPUs (AMD EPYC).", "Together these used 1.9 vCPU-hours."]}}